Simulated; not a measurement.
{"formula": "KCuZrS3", "space_group": "Cmcm", "property": "band gap under pressure", "method": {"name": "r²SCAN, from cells of slightly less and more volume with the shape and atoms relaxed, at 0 K", "program": "dft", "known_error": "In our tests of r²SCAN on nine mostly stiff crystals without moments, the gap's dE/d ln V was on average 1.0 eV from the measured one and its dE/dP 7 meV per GPa, though a soft crystal's error per GPa can be many times that."}, "notes": ["The remaining notes are on the crystal's structure and ground state.", "r²SCAN puts Cu's and Ag's filled d levels too high, so such a compound's gap is typically 0.6 to 1.1 eV too narrow, and can close."], "caution": "Some of these results are doubtful; see the notes after them.", "values": {"gap_slope_with_pressure_meV_per_GPa": -7.6, "gap_slope_with_log_volume_eV": 0.3, "least_direct_gap_slope_with_log_volume_eV": 0.06, "hydrostatic_bulk_modulus_GPa": 39.3}, "structure": {"cell": {"a": 3.753, "b": 14.108, "c": 9.807}, "sites": [["K", "4c", 0, 0.2557, 0.25], ["Cu", "4c", 0, 0.5342, 0.25], ["Zr", "4a", 0, 0, 0], ["S", "4c", 0, 0.9368, 0.25], ["S", "8f", 0, 0.379, 0.5544]], "relaxed_in": "r²SCAN", "starting_structure": "a calculated one from the Materials Project"}, "ground_state": {"method": "r²SCAN", "program": "dft", "energy_above_hull_meV_per_atom": 0, "band_gap_eV": 0.85, "magnetic_order": "none"}, "notes_on_the_results": {"notes": ["With 2% less and more volume (steps of 0.02 in ln V), and the shape and atoms relaxed, the pressure changes by +0.82 and −0.75 GPa, which is a bulk modulus of 39.3 GPa. Each 1% of volume changes a by 0.19%, b by 0.64% and c by 0.17%.", "The r²SCAN gap changes by −9 meV when squeezed and by +3 meV when stretched, so dE/d ln V is 0.30 eV and dE/dP is −7.6 meV per GPa. The two sides differ, so that slope is rough.", "The least direct gap changes by −2 meV when squeezed and by +1 meV when stretched, so its dE/d ln V is 0.06 eV and its dE/dP is −1.5 meV per GPa.", "A slope of under 1 eV in the volume is within the method's error, so even its sign is unsure."]}, "run_times": {"this_property": ["r²SCAN relaxation in a fixed cell, 6 runs (12 atoms, 144 k-points): from 9 s (1 step) to 18 s (4 steps) on 16 vCPUs (AMD EPYC), summing to 76 s.", "r²SCAN single point with band energies, 3 runs (12 atoms, 120 k-points): from 13 s (bands at 26 k-points) to 16 s (bands at 28 k-points) on 4 vCPUs (AMD EPYC), summing to 43 s.", "Together these used 23 vCPU-minutes."]}}